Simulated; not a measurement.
{"formula": "Ti4GeC3", "space_group": "P6_3/mmc", "property": "surface energy and work function", "of": {"face": "(0 0 0 1)", "terminations": ["Ge, with Ti at 2.09 Å beneath it as cut", "Ti, with C at 1.07 Å beneath it as cut"]}, "method": {"name": "r²SCAN on a slab", "program": "dft", "known_error": "In our r²SCAN tests, work functions were 0.2 eV too low on average and up to 0.7 (37 faces of 16 crystals), and five elements' mean surface energies within 21% of measurement; compounds' are untested."}, "notes": ["The surface stress is rough: in our test on one face of a metal, it went from 0.8 to 1.9 N/m with the mesh and the thickness.", "The cut breaks 36.3 Ti–Ge (2.74 Å) bonds per nm², for the two new faces together.", "The slab's two sides differ, so its energy and stress are their means, and any pair of numbers is in the order of the terminations.", "The slab is bare and stoichiometric. A learned potential (PET-OMat) chose its cut and starting positions, from which r²SCAN relaxed it, with its middle held. A reconstruction may have been missed, and no other thickness was tried."], "values": {"mean_surface_energy_J_per_m2": 2.61, "work_function_eV": [5.56, 4.7], "mean_tensile_surface_stress_averaged_over_directions_N_per_m": 1.9, "outer_atoms_move_out_from_slab_middle_A": [{"Ge": 0.18}, {"Ti": -0.03}]}, "structure": {"cell": {"a": 3.088, "c": 22.748}, "sites": [["Ti", "4e", 0, 0, 0.1583], ["Ti", "4f", "1/3", "2/3", 0.0527], ["Ge", "2c", "1/3", "2/3", 0.25], ["C", "2a", 0, 0, 0], ["C", "4f", "1/3", "2/3", 0.6114]], "relaxed_in": "r²SCAN", "starting_structure": "a calculated one from the Materials Cloud three-dimensional crystals database, as copied in the data set Massive Atomic Diversity", "slab": {"atoms": 16, "thickness_A": 22.7, "surface_cell": {"a": 3.09, "b": 3.09, "gamma": 120.0}}}, "ground_state": {"method": "r²SCAN", "program": "dft", "energy_above_hull_meV_per_atom": 0, "magnetic_order": "none"}, "run_times": {"this_property": ["The learned potential PET-OMat, first guess at the structure, which DFT may not use (16 atoms): 12 s on 4 vCPUs (AMD EPYC).", "The learned potential PET-OMat, screening and relaxations of candidate slabs, 4 runs: from 32 s (at most 112 atoms, 1 face) to 2.8 min (at most 112 atoms, 12 faces) on 16 vCPUs, summing to 5.8 min.", "r²SCAN relaxation in a fixed cell (64 atoms, 24 k-points, cell with vacuum, 5 steps): 6 s on one H100 GPU.", "r²SCAN relaxation in a fixed cell (16 atoms, 144 k-points, cell with vacuum, 4 steps): 36 s on 4 vCPUs (Intel Xeon Platinum 8488C).", "r²SCAN relaxation in a fixed cell (64 atoms, 24 k-points, cell with vacuum, 5 steps): 3.3 min on 16 vCPUs (AMD EPYC).", "r²SCAN single point, 5 runs: from 14 s (16 atoms, 972 k-points) to 27 min (64 atoms, 54 k-points, cell with vacuum) on 4 vCPUs, summing to 32 min.", "r²SCAN single point (64 atoms, 54 k-points, cell with vacuum): 4.3 min on 16 vCPUs (AMD EPYC).", "Together these used 5.7 vCPU-hours and 6 s of an H100.", "These runs were for 3 cuts of its faces together."]}}